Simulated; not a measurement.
{"formula": "Mg2Si", "space_group": "Fm-3m", "property": "large polarons", "method": {"name": "r²SCAN, by Fröhlich's model and Feynman's solution of it, from the band masses, the Born charges and the vibrations at Γ", "program": "dft", "known_error": "In our tests on six simple semiconductors and halides, the electrons' coupling lay within 20% of the value that follows from measurements in five (listed by Devreese, arXiv:cond-mat/0004497) and was half of it in CuCl (whose measured phonon we took from memory), and holes, edges of d or f bands and compounds of Pb, Bi or Po weren't tested."}, "notes": ["Masses are in electron masses, at the polar phonons' energy from each band edge, and α is the Fröhlich coupling. The model leaves out short-range forces, which can trap a carrier whatever its α."], "caution": "Some of these results are doubtful; see the notes after them.", "structure": {"cell": {"a": 6.338}, "sites": [["Mg", "8c", 0.25, 0.25, 0.25], ["Si", "4a", 0, 0, 0]], "relaxed_in": "r²SCAN", "starting_structure": "a measured one from the Crystallography Open Database"}, "values": {"electron_frohlich_coupling": 0.256, "electron_polaron_binding_meV": 11, "electron_polaron_mass_m_e": 0.29, "hole_frohlich_coupling": 0.358, "hole_polaron_binding_meV": 16, "hole_polaron_mass_m_e": 0.4, "mean_longitudinal_polar_phonon_meV": 44}, "ground_state": {"method": "r²SCAN", "program": "dft", "energy_above_hull_meV_per_atom": 0, "magnetic_order": "none"}, "notes_on_the_results": {"notes": ["ε∞ is 12.77 and ε₀ is 19.7, and 1/ε∞ − 1/ε₀, as a mean over directions, is 0.0276. The longitudinal polar modes that screen most lie at about 44 meV.", "Electrons, at X: the conductivity mass is 0.27, and α uses ⟨√m⟩² = 0.28. Summed over the polar modes, α is 0.26, and with a mean phonon of 44 meV the length √(ħ/2mω) is 17.8 Å. The polaron is bound by 11.2 meV, and its mass is 0.29.", "Holes, at Γ: the conductivity mass is 0.38, and α uses ⟨√m⟩² = 0.54, over 3 bands. Summed over the polar modes, α is 0.36, and with a mean phonon of 44 meV the length √(ħ/2mω) is 12.7 Å. The polaron is bound by 15.7 meV, and its mass is 0.40. By direction and band, the masses run from about 0.11 to 5.0 or more, so one mass stands for them only roughly.", "Each band within 0.12 eV of an edge is calculated out to 0.4 Å⁻¹ from it, and interpolated smoothly between the calculated directions. The conductivity mass is from the carriers' mean squared speed in those bands, by Boltzmann's weights. Their kT is set to two fifths of the phonons' energy, so that a parabolic band's current would be carried at that energy.", "For the coupling and the range of masses, a band is taken as a parabola in each direction, which understates α and the polaron's mass where it flattens further out. Where it doesn't reach the phonons' energy, the parabola is fitted where it comes nearest to that, and is rough. In the coupling, a split-off band counts by its Boltzmann factor at 300 K, or is left out if it's over 0.04 eV away and flat in some direction. A polaron's mass is the conductivity mass times the factor that Feynman's whole solution gives for the ellipsoid that best fits its band.", "With so narrow a calculated gap, ε∞ and a light band's mass can be far off, and the polarons' values with them.", "The remaining notes are on the crystal's structure and ground state.", "In r²SCAN, a gap as narrow as this crystal's is often half the real one, or less."]}, "run_times": {"this_property": ["r²SCAN DFPT Γ-point phonons, permittivity and Born charges with their ground state (3 atoms, 6×6×6 k-mesh, 8×8×8 k-mesh for the field's response in a reduced basis): 26 s on 4 vCPUs (Intel Xeon).", "r²SCAN single point with band energies, 3 runs (3 atoms, 7×7×7 k-mesh): from 2 s (bands at 56 k-points) to 4 s (bands at 169 k-points) on 4 vCPUs, summing to 8 s.", "Together these used 2.3 vCPU-minutes."]}}